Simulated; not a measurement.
{"formula": "Ti4Al2CN", "space_group": "P-3m1", "property": "optical response and colour of a metal", "method": {"name": "r²SCAN", "program": "dft", "known_error": "In our tests on 21 metals, its reflectance near 633 nm missed the measured one by 4 percentage points in the median, but by 19 to 28 in copper, TiN and AuAl₂, and in an earlier test by 38 in VN."}, "notes": ["The spectrum is that of independent particles, without local fields or spin–orbit coupling. The free electrons' damping isn't calculated, but taken as 0.1 eV. The transitions between bands are smeared by 0.1 eV, and their lifetimes, which would smooth peaks and dips, are left out.", "A reflectance is a flat surface's at normal incidence, and the colour is that of its mirror reflection in daylight. They and ε are means over polarisations. The film is free-standing and has that mean ε, and the sunlight is AM1.5G. The sphere is far smaller than the wavelength, and a value for a range is a mean over photon energy. The dip is the lowest clear local minimum from 390 to 750 nm, and its place is only rough.", "The lowest plasmon is taken as the first energy at which ε₁ rises through zero with an ε₂ under 2, or under 5 if that zero is sharp. The strongest peak of energy loss can lie far higher. Over 8 eV ε₁ often grazes zero, so the plasmon can be many eV wide, and another zero could have counted. Its energy hasn't been tested against measurement."], "values": {"unscreened_plasma_energy_of_free_electrons_eV": 3.34, "least_unscreened_plasma_energy_over_polarisations_eV": 2.67, "polarisation_of_plasmon_and_onset": "across c", "lowest_plasmon_eV": 15.99, "interband_onset_eV": null, "reflectance_percent": {"450 nm": 48, "550 nm": 47, "633 nm": 44, "650 nm": 44}, "permittivity_at_633_nm": {"ε1": 6.8, "ε2": 15}, "dip_in_reflectance": {"wavelength_nm": 650, "reflectance_percent": 44}, "interband_ε2": {"0.5 eV": 33, "0.75 eV": 33, "1 eV": 27, "1.25 eV": 26, "1.5 eV": 19, "2 eV": 16, "3 eV": 14, "5 eV": 15}, "colour_CIELAB": {"L*": 74, "a*": -2, "b*": -2, "C*": 3}, "sunlight_absorbed_by_an_opaque_piece_percent": 48, "daylight_through_a_10_nm_film_percent": 26, "width_of_hyperbolic_range_eV": 0.0, "absorption_of_a_small_sphere_in_water_um2_per_um3": {"400 to 700 nm": 14, "700 to 1350 nm": 6.2}, "mean_interband_ε2_from_800_to_2500_nm": 27}, "structure": {"cell": {"a": 3.018, "c": 13.642}, "sites": [["Ti", "2d", "1/3", "2/3", 0.0851], ["Ti", "2d", "1/3", "2/3", 0.4159], ["Al", "2d", "1/3", "2/3", 0.748], ["C", "1a", 0, 0, 0], ["N", "1b", 0, 0, 0.5]], "relaxed_in": "r²SCAN", "starting_structure": "a calculated one from the Materials Project"}, "ground_state": {"method": "r²SCAN", "program": "dft", "energy_above_hull_meV_per_atom": 4, "magnetic_order": "none"}, "notes_on_the_results": {"notes": ["The free electrons' plasma energy is 3.34 eV (3.6 across c and 2.7 along c). The plasmon is given for light polarised across c, where the crystal conducts best. That polarisation's ε₁ first rises through zero at 1.09 eV, but with an ε₂ of 29 that is too damped to count as a plasmon. The lowest zero that is sharp, or has little loss, is the plasmon at 15.99 eV.", "Up to 8 eV, the mean ε₂ of the transitions between bands has a local peak of 15 at 4.9 eV. For light polarised across c, the ε₂ of the transitions between bands is already over 1 at 0.3 eV, the lowest energy that is looked at, so no onset is given. A clear window, in which it stays under 1 just above the plasmon, is looked for only where the plasmon lies under 5 eV.", "At 633 nm, depending on the polarisation, it reflects 42% across c and 48% along c, a contrast of 6 points.", "The absorption of a small sphere of it in water has no strong, clear peak between 0.5 and 5 eV, but rises to 37 μm² per μm³ by 5 eV. The sphere's plasmon needs ε₁ near −3.5 and a small ε₂.", "From 1.17 eV to 1.57 eV, ε₁ is negative for one polarisation and positive for another, and that is the widest of several such stretches. But to count as hyperbolic it has to be larger in size than ε₂ in both, and no such range is 0.05 eV wide. Within that stretch it comes nearest at 1.36 eV, where ε is −3.1 + 23i across c and 7.6 + 23i along c."]}, "run_times": {"this_property": ["r²SCAN single point with independent-particle optics (8 atoms, 784 k-points, 88 bands, k·p interpolation between the k-points): 57 s on 4 vCPUs (AMD EPYC)."]}}